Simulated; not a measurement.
{"formula": "ScAlO3", "space_group": "Pnma", "property": "barrier to an ion's migration", "of": {"ion": "O", "charge": -2, "mechanism": "vacancy", "path": "the easiest"}, "method": {"name": "HSE06 in a supercell, on paths from nudged elastic bands in the learned potential PET-MAD", "program": "The DFT code, with UPET 0.3.1 and ASE 3.30 for the paths", "known_error": "In our tests on 21 barriers of charged defects in insulators, nearly all of them vacancies, HSE06 missed the measured one by 0.16 eV on average and was too low in 17, where r²SCAN missed by 0.13 eV."}, "notes": ["The barrier is the least energy, above the lowest form of one isolated vacancy, at which the hops that were found join into an endless path. The energy to make the vacancy, its binding to other defects, and zero-point motion are left out.", "The supercell has 80 atoms and repeats every 9.9 Å, with the crystal's lattice held. The vacancy is made by removing O²⁻, against a uniform background charge, so no polaron goes with it. The lattice is r²SCAN's, and HSE06's own could give another barrier. The potential has no notion of charge, so its own energies may be those of another charge.", "The potential's own figures come from structures that the learned potential PET-MAD relaxed and DFT didn't. The potential was trained on r²SCAN, and has no notion of charge.", "HSE06 samples the supercell's whole zone with one special k-point.", "The limiting hop is that of DFT's path, and needn't be the one that sets the potential's own barrier.", "An element's sites are numbered in the order in which the structure lists them.", "The search follows a limited number of forms and hops, and can miss a lower path.", "Fixed settings of the search for hops, unless a run says otherwise: BFGS relaxes the defect's forms to 0.015 eV/Å or for 150 steps, whichever comes first. Each hop is first relaxed halfway along, in up to 5 of the roomiest ways past the atoms in between. Only hops that may bear on a barrier, and a few more, get a band, by one of those ways. Another way gets one only if its middle lies below that band's top, so a lower way can be missed. A band starts with 5 to 9 images between its ends, and has springs of 1 eV/Å² and the improved tangent. FIRE moves it to 0.3 eV/Å or for 25 steps, and then, with its top image climbing and looser limits for the others, to 0.04 eV/Å or for 80 steps. A band that passes a resting place is split there. A top image that hasn't settled is then moved on its own, by BFGS. A hop is given up if its ends relax to other places, if over 0.12 eV/Å is left on its top image, or if an atom jumps over 2.2 Å between images. In a larger cell BFGS relaxes each form and saddle to 0.01 eV/Å or for 110 steps, with a saddle kept from moving along its band. Any band still running 120 minutes into the search is stopped, and so is any relaxation at 180 minutes.", "Fixed settings of DFT's correction of a hop: it takes up to 10 quasi-Newton steps, which start from the potential's force constants and move no atom over 0.2 Å. They end once the next is predicted to change the energy by under 0.02 eV, or 0.06 after the last that is allowed, and that change is added. A saddle whose first forces reach 0.15 eV/Å (rms) is also tested by a step off it, if any step is left. HSE06 takes its own such steps after the semilocal functional's, from that one's geometry and force constants wherever it has settled the cell.", "The remaining notes are on the crystal's structure and ground state.", "The gap in r²SCAN is typically 20 to 30% too narrow, by our tests."], "caution": "Some of these results are doubtful; see the notes after them.", "structure": {"cell": {"a": 5.223, "b": 7.211, "c": 4.929}, "sites": [["Sc", "4c", 0.0695, 0.25, 0.4784], ["Al", "4a", 0, 0, 0], ["O", "4c", 0.4555, 0.25, 0.6208], ["O", "8d", 0.1947, 0.5617, 0.6915]], "relaxed_in": "r²SCAN", "starting_structure": "a measured one from the Crystallography Open Database"}, "values": {"barrier_eV": 0.82, "path_crosses_the_crystal": "along a", "hops_calculated_in_DFT": [{"between": "O2 and O1", "length_Å": 2.63, "saddle_above_the_lowest_form_eV": 0.7}, {"between": "O2 and O2", "length_Å": 2.67, "direction": "in the ac plane", "saddle_above_the_lowest_form_eV": 0.82}, {"between": "O2 and O2", "length_Å": 2.68, "saddle_above_the_lowest_form_eV": 0.86}, {"between": "O2 and O1", "length_Å": 2.65, "saddle_above_the_lowest_form_eV": 0.92}], "energy_above_the_lowest_form_eV": {"O2": 0.0, "O1": 0.09}, "neighbours_of_the_moving_ion": {"at_the_limiting_saddle": "1 Al at 1.76 Å and 2 Sc at 2.00 to 2.32 Å", "nearest_other_atom_there": "O at 2.44 Å", "nearest_Al_there_had_they_not_moved": "1.57 Å", "nearest_Al_when_it_is_on_its_lattice_site": "2 at 1.89 Å"}, "by_the_learned_potential_alone": {"barrier_without_size_correction_eV": 1.09, "energies_along_the_limiting_hop_without_size_correction_eV": [0.0, 0.33, 0.81, 1.12, 0.8, 0.25, 0.01], "limiting_hop_bows_by_Å": 0.3}}, "ground_state": {"method": "r²SCAN", "program": "dft", "energy_above_hull_meV_per_atom": 15, "magnetic_order": "none"}, "notes_on_the_results": {"notes": ["As the potential relaxes it in this supercell, without DFT, the vacancy is lowest at O2. It is 0.07 eV higher at O1.", "The barrier isn't corrected for the strain between the defect and its periodic copies, which is often worth 0.1 eV. The potential's correction, from a cell of 320 atoms (14.4 Å), wasn't applied, since the potential misses HSE06's energy for a form or saddle here by over 0.2 eV. By a sum over point charges, the charge's interaction with its copies makes the barrier too high by about 0.5 eV divided by the static permittivity, which wasn't calculated.", "For comparison, r²SCAN by the DFT code puts the limiting saddle 0.88 eV above the same form of the vacancy, in the same supercell, where HSE06 has 0.82.", "On the vacancy and the saddle as r²SCAN had relaxed them, HSE06 found forces of 0.05 and 0.05 eV/Å (rms), for which the change from relaxing, under 0.02 eV, was only estimated.", "Of 14 candidate hops, the potential has a finished band for 9. With no correction for the cell's size, it has the limiting hop's top at 1.12 eV. The lowest hops that this calculation left to the potential are one from O2 to O2, of 2.72 Å along b, with its top at 1.34 eV; one from O2 to O1, of 2.75 Å, at 1.52 eV; one from O2 to O1, of 2.73 Å, at 1.69 eV. Those with no finished band include one from O2 to O1, of 3.22 Å, whose roughly relaxed middle lies at 3.89 eV.", "HSE06's barrier was sought only for the easiest path. In the semilocal functional, the easiest path takes 0.88 eV, and joining hops into one network in all three directions takes 0.91 eV, by a calculation that rests partly on structures which only the potential relaxed.", "In the supercell the potential has 1.12 eV for the saddle that limits its own easiest path, and on the same structures, with no atom moved, a second potential, PET-OMat, has 1.17 eV."]}, "run_times": {"this_property": ["HSE06 single point, 7 runs: from 10 s (20 atoms, 24 k-points) to 35 s (79 atoms, 1 k-point, charged cell) on 16 vCPUs (AMD EPYC), summing to 3.4 min.", "r²SCAN single point, 13 runs: from 6 s (20 atoms, 24 k-points) to 21 s (79 atoms, 1 k-point, charged cell) on 4 vCPUs (AMD EPYC), summing to 3.3 min.", "The learned potential PET-MAD, relaxations and nudged elastic bands for a vacancy's hops, then single points of the smaller cell in PET-OMat (79 atoms, at least 9 paths, minima and saddles relaxed again with 319 atoms): 6.5 min on 16 vCPUs (AMD EPYC).", "The learned potential PET-MAD, finite-difference Hessian to precondition DFT's steps, 6 runs (79 atoms): 87 s to 1.9 min each on 4 vCPUs (AMD EPYC), summing to 11 min.", "Together these used 3.6 vCPU-hours."]}}